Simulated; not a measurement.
{"material": "amorphous Hf₀.₇Ga₀.₃O₁.₈₅ on 4H-SiC", "family": "amorphous insulators on GaN and silicon carbide", "design": {"channel": "4H-SiC", "host": "Hf", "guest": "Ga", "share": 0.3, "nitrogen": 0}, "what": "one periodic stack of amorphous Hf₀.₇Ga₀.₃O₁.₈₅ and 4H-SiC(0001), with two interfaces", "formula": "Ga10Hf24C120H24O75Si120", "method": "Quenched from the melt with the learned potential PET-MAD, and partly relaxed in r²SCAN with the channel's inner planes held. The barriers use this stack's line-up, HSE06 edges for the channel, and dielectric-dependent PBE0 edges for the vibrating glass. The channel is two mirrored halves, whose backs are capped with hydrogen and face each other across a gap.", "check_against_measurements": {"summary": "Barriers for holes were compared with 18 photoemission values from three groups, mostly of simple oxides on GaN. A change of insulator within one group's values was 0.63 eV off, against 1.03 eV for predicting no change, but among the metal oxides alone it was hardly better than predicting no change. Barriers for electrons failed the same check (1.6 eV off, no better than no change), and oxynitrides, the interface's own dipole and the other properties are unchecked.", "properties": {"barrier for holes": {"bar": "missed, with an error in a change of 0.63 eV, where 0.5 was allowed and predicting no change gives 1.03", "least_change_taken_as_resolved": "0.65 eV"}}, "failed": {"barrier for electrons": "an error in a change of 1.63 eV, against a bar of 0.50 and 1.60 for predicting no change"}}, "known_limit": "Against 12 measured cases on GaN and SiC, ten of this method's conduction edges were within about 0.8 eV, as often high as low. MgO's was about 3 eV too low, and that of an oxide of Al and Ti 1.5 eV too high. So a change in the barrier for electrons between insulators was no better than predicting none.", "caveats": ["By our own rule, a cell is partly crystallised if its cations' strongest Bragg peak is over half a perfect crystal's. Glassy ones have 0.15 to 0.4 of it, and some lie between.", "The hybrid's gaps of these glasses can miss those of real films by about 2 eV either way. Silica's is 9.9 eV against a measured 8.9 (Afanas'ev and Stesmans, 2000), and MgO's barriers on GaN are 2.3 eV for holes and 0.1 for electrons, against a measured 1.2 and 2.8 (Supardan and colleagues, 2019)."], "against_photoemission": "This very pair wasn't compared. In the check's HfO₂ on 4H-SiC, the insulator's conduction edge over the channel's valence edge is 0.23 eV above one group's measured value, and the barrier for holes is 0.57 eV above one group's measured value. This design may miss by another amount.", "quench_ps": 13.8, "partly_crystallised": false, "strongest_bragg_peak_of_the_cations": 0.324, "barriers_ev": {"electrons": 0.757, "holes": 2.074}, "r2scan_gap_at_one_k_point_ev": 2.944, "largest_force_left_ev_angstrom": 0.089, "structure_from_learned_potential": {"lattice_angstrom": [[9.228, 5.328, 0.0], [-9.228, 5.328, 0.0], [0.0, 0.0, 43.45]], "sites_fractional": [["Si", 0.0029, 0.5019, 0.63], ["Si", 0.1654, 0.8334, 0.6281], ["Si", 0.9987, 0.9989, 0.6311], ["Si", 0.1682, 0.3387, 0.6335], ["Si", 0.3409, 0.6722, 0.6314], ["Si", 0.3312, 0.1668, 0.6323], ["Si", 0.4997, 0.4988, 0.6319], ["Si", 0.6701, 0.8327, 0.6328], ["Si", 0.4982, 0.0028, 0.6308], ["Si", 0.6676, 0.3317, 0.6298], ["Si", 0.8334, 0.6664, 0.6285], ["Si", 0.8291, 0.1647, 0.6318], ["C", 0.1704, 0.6667, 0.6162], ["C", 0.3326, 0.0026, 0.6158], ["C", 0.1663, 0.17, 0.6182], ["C", 0.3343, 0.5018, 0.6172], ["C", 0.5047, 0.8374, 0.6174], ["C", 0.4993, 0.3321, 0.6172], ["C", 0.6652, 0.6654, 0.6166], ["C", 0.8328, 0.9999, 0.6171], ["C", 0.6653, 0.1658, 0.6156], ["C", 0.8351, 0.4996, 0.6158], ["C", 0.9987, 0.8337, 0.6149], ["C", 0.0, 0.3329, 0.6179], ["Si", 0.1675, 0.6662, 0.5726], ["Si", 0.3336, 0.0013, 0.5726], ["Si", 0.1667, 0.1677, 0.5737], ["Si", 0.3333, 0.5001, 0.5734], ["Si", 0.5012, 0.8341, 0.5733], ["Si", 0.4994, 0.3328, 0.5732], ["Si", 0.6658, 0.6665, 0.573], ["Si", 0.8328, 0.9997, 0.5733], ["Si", 0.6662, 0.1662, 0.5726], ["Si", 0.8336, 0.4997, 0.5724], ["Si", 0.9996, 0.8337, 0.5721], ["Si", 0.0002, 0.3329, 0.5734], ["C", 0.1667, 0.5, 0.5584], ["C", 0.3333, 0.8333, 0.5584], ["C", 0.1667, 1.0, 0.5584], ["C", 0.3333, 0.3333, 0.5584], ["C", 0.5, 0.6667, 0.5584], ["C", 0.5, 0.1667, 0.5584], ["C", 0.6667, 0.5, 0.5584], ["C", 0.8333, 0.8333, 0.5584], ["C", 0.6667, 1.0, 0.5584], ["C", 0.8333, 0.3333, 0.5584], ["C", 0.0, 0.6667, 0.5584], ["C", 0.0, 0.1667, 0.5584], ["Si", 0.1667, 0.5, 0.5148], ["Si", 0.3333, 0.8333, 0.5148], ["Si", 0.1667, 1.0, 0.5148], ["Si", 0.3333, 0.3333, 0.5148], ["Si", 0.5, 0.6667, 0.5148], ["Si", 0.5, 0.1667, 0.5148], ["Si", 0.6667, 0.5, 0.5148], ["Si", 0.8333, 0.8333, 0.5148], ["Si", 0.6667, 1.0, 0.5148], ["Si", 0.8333, 0.3333, 0.5148], ["Si", 0.0, 0.6667, 0.5148], ["Si", 0.0, 0.1667, 0.5148], ["C", 0.1667, 0.6667, 0.5003], ["C", 0.3333, 0.0, 0.5003], ["C", 0.1667, 0.1667, 0.5003], ["C", 0.3333, 0.5, 0.5003], ["C", 0.5, 0.8333, 0.5003], ["C", 0.5, 0.3333, 0.5003], ["C", 0.6667, 0.6667, 0.5003], ["C", 0.8333, 0.0, 0.5003], ["C", 0.6667, 0.1667, 0.5003], ["C", 0.8333, 0.5, 0.5003], ["C", 0.0, 0.8333, 0.5003], ["C", 0.0, 0.3333, 0.5003], ["Si", 0.1667, 0.6667, 0.4569], ["Si", 0.3333, 0.0, 0.4569], ["Si", 0.1667, 0.1667, 0.4569], ["Si", 0.3333, 0.5, 0.4569], ["Si", 0.5, 0.8333, 0.4569], ["Si", 0.5, 0.3333, 0.4569], ["Si", 0.6667, 0.6667, 0.4569], ["Si", 0.8333, 0.0, 0.4569], ["Si", 0.6667, 0.1667, 0.4569], ["Si", 0.8333, 0.5, 0.4569], ["Si", 0.0, 0.8333, 0.4569], ["Si", 0.0, 0.3333, 0.4569], ["C", 1.0, 0.5, 0.4425], ["C", 0.1667, 0.8333, 0.4425], ["C", 0.0, 0.0, 0.4425], ["C", 0.1667, 0.3333, 0.4425], ["C", 0.3333, 0.6667, 0.4425], ["C", 0.3333, 0.1667, 0.4425], ["C", 0.5, 0.5, 0.4425], ["C", 0.6667, 0.8333, 0.4425], ["C", 0.5, 1.0, 0.4425], ["C", 0.6667, 0.3333, 0.4425], ["C", 0.8333, 0.6667, 0.4425], ["C", 0.8333, 0.1667, 0.4425], ["Si", 1.0, 0.5, 0.3989], ["Si", 0.1667, 0.8333, 0.3989], ["Si", 0.0, 0.0, 0.3989], ["Si", 0.1667, 0.3333, 0.3989], ["Si", 0.3333, 0.6667, 0.3989], ["Si", 0.3333, 0.1667, 0.3989], ["Si", 0.5, 0.5, 0.3989], ["Si", 0.6667, 0.8333, 0.3989], ["Si", 0.5, 1.0, 0.3989], ["Si", 0.6667, 0.3333, 0.3989], ["Si", 0.8333, 0.6667, 0.3989], ["Si", 0.8333, 0.1667, 0.3989], ["C", 0.1667, 0.6667, 0.3844], ["C", 0.3333, 0.0, 0.3844], ["C", 0.1667, 0.1667, 0.3844], ["C", 0.3333, 0.5, 0.3844], ["C", 0.5, 0.8333, 0.3844], ["C", 0.5, 0.3333, 0.3844], ["C", 0.6667, 0.6667, 0.3844], ["C", 0.8333, 0.0, 0.3844], ["C", 0.6667, 0.1667, 0.3844], ["C", 0.8333, 0.5, 0.3844], ["C", 0.0, 0.8333, 0.3844], ["C", 0.0, 0.3333, 0.3844], ["H", 0.1667, 0.6667, 0.3598], ["H", 0.3333, 0.0, 0.3598], ["H", 0.1667, 0.1667, 0.3598], ["H", 0.3333, 0.5, 0.3598], ["H", 0.5, 0.8333, 0.3598], ["H", 0.5, 0.3333, 0.3598], ["H", 0.6667, 0.6667, 0.3598], ["H", 0.8333, 0.0, 0.3598], ["H", 0.6667, 0.1667, 0.3598], ["H", 0.8333, 0.5, 0.3598], ["H", 0.0, 0.8333, 0.3598], ["H", 0.0, 0.3333, 0.3598], ["Si", 0.9978, 0.4996, 0.9984], ["Si", 0.1679, 0.837, 1.0], ["Si", 0.9993, 0.0023, 0.0006], ["Si", 0.1662, 0.3363, 0.9994], ["Si", 0.3385, 0.6744, 0.9992], ["Si", 0.3323, 0.171, 0.9997], ["Si", 0.5002, 0.5044, 0.9984], ["Si", 0.6698, 0.8386, 0.0019], ["Si", 0.4998, 0.0051, 0.0004], ["Si", 0.6676, 0.3376, 0.0008], ["Si", 0.8373, 0.6673, 0.9983], ["Si", 0.8319, 0.1677, 0.001], ["C", 0.1668, 0.6682, 0.0127], ["C", 0.3326, 0.004, 0.0144], ["C", 0.1671, 0.1707, 0.0141], ["C", 0.3338, 0.5041, 0.0132], ["C", 0.5008, 0.8387, 0.0151], ["C", 0.4989, 0.3372, 0.0138], ["C", 0.6687, 0.6673, 0.0135], ["C", 0.8357, 0.004, 0.0156], ["C", 0.6658, 0.1692, 0.0148], ["C", 0.8351, 0.5017, 0.0144], ["C", 0.0009, 0.835, 0.0141], ["C", 0.0009, 0.3362, 0.0141], ["Si", 0.1664, 0.6666, 0.0573], ["Si", 0.333, 0.0007, 0.058], ["Si", 0.1669, 0.1676, 0.0578], ["Si", 0.3335, 0.5008, 0.0574], ["Si", 0.4998, 0.8343, 0.0582], ["Si", 0.4996, 0.3343, 0.0577], ["Si", 0.6671, 0.666, 0.0574], ["Si", 0.834, 0.0008, 0.0584], ["Si", 0.6664, 0.1669, 0.0581], ["Si", 0.8339, 0.5005, 0.0578], ["Si", 0.9999, 0.8333, 0.0577], ["Si", 0.0004, 0.3342, 0.0577], ["C", 0.1667, 0.5, 0.0723], ["C", 0.3333, 0.8333, 0.0723], ["C", 0.1667, 1.0, 0.0723], ["C", 0.3333, 0.3333, 0.0723], ["C", 0.5, 0.6667, 0.0723], ["C", 0.5, 0.1667, 0.0723], ["C", 0.6667, 0.5, 0.0723], ["C", 0.8333, 0.8333, 0.0723], ["C", 0.6667, 1.0, 0.0723], ["C", 0.8333, 0.3333, 0.0723], ["C", 0.0, 0.6667, 0.0723], ["C", 0.0, 0.1667, 0.0723], ["Si", 0.1667, 0.5, 0.1159], ["Si", 0.3333, 0.8333, 0.1159], ["Si", 0.1667, 1.0, 0.1159], ["Si", 0.3333, 0.3333, 0.1159], ["Si", 0.5, 0.6667, 0.1159], ["Si", 0.5, 0.1667, 0.1159], ["Si", 0.6667, 0.5, 0.1159], ["Si", 0.8333, 0.8333, 0.1159], ["Si", 0.6667, 1.0, 0.1159], ["Si", 0.8333, 0.3333, 0.1159], ["Si", 0.0, 0.6667, 0.1159], ["Si", 0.0, 0.1667, 0.1159], ["C", 0.1667, 0.6667, 0.1304], ["C", 0.3333, 0.0, 0.1304], ["C", 0.1667, 0.1667, 0.1304], ["C", 0.3333, 0.5, 0.1304], ["C", 0.5, 0.8333, 0.1304], ["C", 0.5, 0.3333, 0.1304], ["C", 0.6667, 0.6667, 0.1304], ["C", 0.8333, 0.0, 0.1304], ["C", 0.6667, 0.1667, 0.1304], ["C", 0.8333, 0.5, 0.1304], ["C", 0.0, 0.8333, 0.1304], ["C", 0.0, 0.3333, 0.1304], ["Si", 0.1667, 0.6667, 0.1739], ["Si", 0.3333, 0.0, 0.1739], ["Si", 0.1667, 0.1667, 0.1739], ["Si", 0.3333, 0.5, 0.1739], ["Si", 0.5, 0.8333, 0.1739], ["Si", 0.5, 0.3333, 0.1739], ["Si", 0.6667, 0.6667, 0.1739], ["Si", 0.8333, 0.0, 0.1739], ["Si", 0.6667, 0.1667, 0.1739], ["Si", 0.8333, 0.5, 0.1739], ["Si", 0.0, 0.8333, 0.1739], ["Si", 0.0, 0.3333, 0.1739], ["C", 1.0, 0.5, 0.1882], ["C", 0.1667, 0.8333, 0.1882], ["C", 0.0, 0.0, 0.1882], ["C", 0.1667, 0.3333, 0.1882], ["C", 0.3333, 0.6667, 0.1882], ["C", 0.3333, 0.1667, 0.1882], ["C", 0.5, 0.5, 0.1882], ["C", 0.6667, 0.8333, 0.1882], ["C", 0.5, 1.0, 0.1882], ["C", 0.6667, 0.3333, 0.1882], ["C", 0.8333, 0.6667, 0.1882], ["C", 0.8333, 0.1667, 0.1882], ["Si", 1.0, 0.5, 0.2318], ["Si", 0.1667, 0.8333, 0.2318], ["Si", 0.0, 0.0, 0.2318], ["Si", 0.1667, 0.3333, 0.2318], ["Si", 0.3333, 0.6667, 0.2318], ["Si", 0.3333, 0.1667, 0.2318], ["Si", 0.5, 0.5, 0.2318], ["Si", 0.6667, 0.8333, 0.2318], ["Si", 0.5, 1.0, 0.2318], ["Si", 0.6667, 0.3333, 0.2318], ["Si", 0.8333, 0.6667, 0.2318], ["Si", 0.8333, 0.1667, 0.2318], ["C", 0.1667, 0.6667, 0.2463], ["C", 0.3333, 0.0, 0.2463], ["C", 0.1667, 0.1667, 0.2463], ["C", 0.3333, 0.5, 0.2463], ["C", 0.5, 0.8333, 0.2463], ["C", 0.5, 0.3333, 0.2463], ["C", 0.6667, 0.6667, 0.2463], ["C", 0.8333, 0.0, 0.2463], ["C", 0.6667, 0.1667, 0.2463], ["C", 0.8333, 0.5, 0.2463], ["C", 0.0, 0.8333, 0.2463], ["C", 0.0, 0.3333, 0.2463], ["H", 0.1667, 0.6667, 0.2709], ["H", 0.3333, 0.0, 0.2709], ["H", 0.1667, 0.1667, 0.2709], ["H", 0.3333, 0.5, 0.2709], ["H", 0.5, 0.8333, 0.2709], ["H", 0.5, 0.3333, 0.2709], ["H", 0.6667, 0.6667, 0.2709], ["H", 0.8333, 0.0, 0.2709], ["H", 0.6667, 0.1667, 0.2709], ["H", 0.8333, 0.5, 0.2709], ["H", 0.0, 0.8333, 0.2709], ["H", 0.0, 0.3333, 0.2709], ["O", 0.8558, 0.6603, 0.9613], ["O", 0.4868, 0.5084, 0.9599], ["O", 0.5534, 0.7713, 0.7579], ["Ga", 0.078, 0.0389, 0.7547], ["Hf", 0.4401, 0.2094, 0.7603], ["Hf", 0.1837, 0.5601, 0.7], ["O", 0.0423, 0.1099, 0.7932], ["O", 0.8944, 0.5643, 0.7754], ["Ga", 0.6992, 0.0488, 0.8893], ["Ga", 0.0495, 0.9225, 0.8199], ["Hf", 0.8897, 0.8304, 0.7003], ["O", 0.473, 0.827, 0.822], ["O", 0.3588, 0.6982, 0.9614], ["O", 0.0032, 0.8172, 0.9056], ["O", 0.3378, 0.5263, 0.8056], ["O", 0.7617, 0.1547, 0.7924], ["O", 0.7549, 0.9045, 0.7988], ["O", 0.3557, 0.6835, 0.6696], ["O", 0.6565, 0.5912, 0.7849], ["Hf", 0.3478, 0.9064, 0.8146], ["Hf", 0.3306, 0.3718, 0.9254], ["O", 0.2681, 0.2562, 0.8519], ["O", 0.8367, 0.6593, 0.6664], ["Ga", 0.6532, 0.2257, 0.8168], ["Ga", 0.7633, 0.5788, 0.8175], ["Ga", 0.84, 0.503, 0.6874], ["O", 0.8086, 0.1608, 0.6688], ["O", 0.6714, 0.8443, 0.9655], ["O", 0.9795, 0.9981, 0.8518], ["O", 0.8326, 0.1732, 0.9639], ["O", 0.1538, 0.3717, 0.9015], ["O", 0.7816, 0.5263, 0.8948], ["Hf", 0.2083, 0.3047, 0.8107], ["Hf", 0.9766, 0.3048, 0.934], ["Hf", 0.5213, 0.1953, 0.9345], ["O", 0.1803, 0.3616, 0.6722], ["O", 0.8176, 0.1858, 0.7352], ["O", 0.6855, 0.6828, 0.7195], ["Hf", 0.2946, 0.9664, 0.6971], ["Ga", 0.0667, 0.185, 0.8774], ["O", 0.4863, 0.0142, 0.9622], ["O", 0.0071, 0.0027, 0.9632], ["O", 0.6617, 0.1974, 0.904], ["O", 0.1657, 0.8347, 0.665], ["O", 0.5088, 0.3912, 0.7309], ["Hf", 0.5335, 0.7335, 0.7084], ["O", 0.7412, 0.4111, 0.8355], ["O", 0.9488, 0.427, 0.8998], ["O", 0.1682, 0.6108, 0.8469], ["Hf", 0.7105, 0.5312, 0.7462], ["O", 0.6521, 0.3178, 0.7766], ["O", 0.6112, 0.9482, 0.7163], ["O", 0.1051, 0.9098, 0.7216], ["O", 0.341, 0.5301, 0.7185], ["O", 0.2491, 0.7674, 0.7184], ["O", 0.3334, 0.0099, 0.9103], ["Hf", 0.8794, 0.36, 0.7632], ["O", 0.3466, 0.2535, 0.7937], ["O", 0.9895, 0.4875, 0.96], ["O", 0.7325, 0.7596, 0.9093], ["O", 0.3312, 0.1746, 0.9609], ["Hf", 0.082, 0.7263, 0.7512], ["O", 0.8968, 0.135, 0.9037], ["O", 0.6456, 0.6532, 0.8406], ["Hf", 0.1267, 0.977, 0.9327], ["O", 0.6763, 0.8172, 0.6705], ["O", 0.0515, 0.5128, 0.7357], ["O", 0.6842, 0.3351, 0.6676], ["Hf", 0.9405, 0.6168, 0.9238], ["Hf", 0.5635, 0.7171, 0.9309], ["O", 0.2146, 0.9553, 0.8419], ["O", 0.7626, 0.3808, 0.722], ["O", 0.2081, 0.7282, 0.7878], ["O", 0.9193, 0.7381, 0.8346], ["Hf", 0.7302, 0.9842, 0.757], ["O", 0.5329, 0.8817, 0.9104], ["O", 0.1702, 0.6771, 0.9106], ["O", 0.8911, 0.9615, 0.7368], ["O", 0.0513, 0.389, 0.7898], ["O", 0.085, 0.8936, 0.7793], ["O", 0.0384, 0.2657, 0.8424], ["O", 0.7253, 0.9333, 0.8606], ["Hf", 0.8511, 0.0847, 0.8274], ["O", 0.4108, 0.557, 0.9057], ["O", 0.4883, 0.4861, 0.6695], ["O", 0.162, 0.3357, 0.9605], ["O", 0.7566, 0.1879, 0.8521], ["Ga", 0.1809, 0.5632, 0.8076], ["O", 0.9884, 0.9803, 0.6682], ["Hf", 0.8068, 0.794, 0.868], ["Hf", 0.6695, 0.1586, 0.7003], ["Ga", 0.1471, 0.5304, 0.8833], ["O", 0.4297, 0.0333, 0.7803], ["O", 0.471, 0.1142, 0.7207], ["Hf", 0.3438, 0.8368, 0.9307], ["O", 0.1789, 0.8458, 0.9612], ["O", 0.1786, 0.1467, 0.9054], ["O", 0.6597, 0.3361, 0.9634], ["O", 0.0064, 0.5107, 0.6692], ["O", 0.4849, 0.123, 0.8403], ["O", 0.4879, 0.0144, 0.6685], ["O", 0.3223, 0.1651, 0.6712], ["Ga", 0.7753, 0.3637, 0.8759], ["Hf", 0.5525, 0.7073, 0.8038], ["O", 0.9042, 0.6564, 0.7202], ["Hf", 0.3432, 0.1358, 0.8683], ["Hf", 0.3425, 0.3457, 0.7007], ["O", 0.4583, 0.2987, 0.9043], ["O", 0.2414, 0.1881, 0.7351]]}, "structure_after_r2scan": {"lattice_angstrom": [[9.228, 5.328, 0.0], [-9.228, 5.328, 0.0], [0.0, 0.0, 43.45]], "sites_fractional": [["Si", 0.002, 0.5004, 0.6298], ["Si", 0.1647, 0.8325, 0.6284], ["Si", 0.9979, 0.997, 0.6311], ["Si", 0.1672, 0.3366, 0.6332], ["Si", 0.3392, 0.6703, 0.6312], ["Si", 0.3309, 0.1652, 0.6321], ["Si", 0.4992, 0.4975, 0.6318], ["Si", 0.6688, 0.831, 0.6323], ["Si", 0.4975, 0.0008, 0.6306], ["Si", 0.667, 0.3305, 0.6297], ["Si", 0.8329, 0.665, 0.6285], ["Si", 0.8286, 0.1634, 0.6316], ["C", 0.1692, 0.6659, 0.6163], ["C", 0.332, 0.0009, 0.6158], ["C", 0.1656, 0.1681, 0.6182], ["C", 0.3337, 0.5005, 0.6171], ["C", 0.5034, 0.8356, 0.6172], ["C", 0.4991, 0.3311, 0.6172], ["C", 0.665, 0.6641, 0.6164], ["C", 0.8325, 0.9989, 0.6171], ["C", 0.6647, 0.1646, 0.6156], ["C", 0.8344, 0.4985, 0.6157], ["C", 0.9984, 0.8324, 0.615], ["C", 0.9993, 0.3317, 0.6177], ["Si", 0.1674, 0.6661, 0.5727], ["Si", 0.3335, 0.001, 0.5727], ["Si", 0.1664, 0.1673, 0.5737], ["Si", 0.3332, 0.4999, 0.5734], ["Si", 0.501, 0.8338, 0.5733], ["Si", 0.4994, 0.3325, 0.5732], ["Si", 0.6658, 0.6662, 0.573], ["Si", 0.8328, 0.9995, 0.5734], ["Si", 0.666, 0.1658, 0.5727], ["Si", 0.8336, 0.4995, 0.5724], ["Si", 0.9995, 0.8334, 0.5722], ["Si", 0.0001, 0.3327, 0.5734], ["C", 0.1667, 0.5, 0.5584], ["C", 0.3333, 0.8333, 0.5584], ["C", 0.1667, 1.0, 0.5584], ["C", 0.3333, 0.3333, 0.5584], ["C", 0.5, 0.6667, 0.5584], ["C", 0.5, 0.1667, 0.5584], ["C", 0.6667, 0.5, 0.5584], ["C", 0.8333, 0.8333, 0.5584], ["C", 0.6667, 1.0, 0.5584], ["C", 0.8333, 0.3333, 0.5584], ["C", 0.0, 0.6667, 0.5584], ["C", 0.0, 0.1667, 0.5584], ["Si", 0.1667, 0.5, 0.5148], ["Si", 0.3333, 0.8333, 0.5148], ["Si", 0.1667, 1.0, 0.5148], ["Si", 0.3333, 0.3333, 0.5148], ["Si", 0.5, 0.6667, 0.5148], ["Si", 0.5, 0.1667, 0.5148], ["Si", 0.6667, 0.5, 0.5148], ["Si", 0.8333, 0.8333, 0.5148], ["Si", 0.6667, 1.0, 0.5148], ["Si", 0.8333, 0.3333, 0.5148], ["Si", 0.0, 0.6667, 0.5148], ["Si", 0.0, 0.1667, 0.5148], ["C", 0.1667, 0.6667, 0.5003], ["C", 0.3333, 0.0, 0.5003], ["C", 0.1667, 0.1667, 0.5003], ["C", 0.3333, 0.5, 0.5003], ["C", 0.5, 0.8333, 0.5003], ["C", 0.5, 0.3333, 0.5003], ["C", 0.6667, 0.6667, 0.5003], ["C", 0.8333, 0.0, 0.5003], ["C", 0.6667, 0.1667, 0.5003], ["C", 0.8333, 0.5, 0.5003], ["C", 0.0, 0.8333, 0.5003], ["C", 0.0, 0.3333, 0.5003], ["Si", 0.1667, 0.6667, 0.4569], ["Si", 0.3333, 0.0, 0.4569], ["Si", 0.1667, 0.1667, 0.4569], ["Si", 0.3333, 0.5, 0.4569], ["Si", 0.5, 0.8333, 0.4569], ["Si", 0.5, 0.3333, 0.4569], ["Si", 0.6667, 0.6667, 0.4569], ["Si", 0.8333, 0.0, 0.4569], ["Si", 0.6667, 0.1667, 0.4569], ["Si", 0.8333, 0.5, 0.4569], ["Si", 0.0, 0.8333, 0.4569], ["Si", 0.0, 0.3333, 0.4569], ["C", 1.0, 0.5, 0.4425], ["C", 0.1667, 0.8333, 0.4425], ["C", 0.0, 0.0, 0.4425], ["C", 0.1667, 0.3333, 0.4425], ["C", 0.3333, 0.6667, 0.4425], ["C", 0.3333, 0.1667, 0.4425], ["C", 0.5, 0.5, 0.4425], ["C", 0.6667, 0.8333, 0.4425], ["C", 0.5, 1.0, 0.4425], ["C", 0.6667, 0.3333, 0.4425], ["C", 0.8333, 0.6667, 0.4425], ["C", 0.8333, 0.1667, 0.4425], ["Si", 1.0, 0.5, 0.3989], ["Si", 0.1667, 0.8333, 0.3989], ["Si", 0.0, 0.0, 0.3989], ["Si", 0.1667, 0.3333, 0.3989], ["Si", 0.3333, 0.6667, 0.3989], ["Si", 0.3333, 0.1667, 0.3989], ["Si", 0.5, 0.5, 0.3989], ["Si", 0.6667, 0.8333, 0.3989], ["Si", 0.5, 1.0, 0.3989], ["Si", 0.6667, 0.3333, 0.3989], ["Si", 0.8333, 0.6667, 0.3989], ["Si", 0.8333, 0.1667, 0.3989], ["C", 0.1667, 0.6667, 0.3844], ["C", 0.3333, 0.0, 0.3844], ["C", 0.1667, 0.1667, 0.3844], ["C", 0.3333, 0.5, 0.3844], ["C", 0.5, 0.8333, 0.3844], ["C", 0.5, 0.3333, 0.3844], ["C", 0.6667, 0.6667, 0.3844], ["C", 0.8333, 0.0, 0.3844], ["C", 0.6667, 0.1667, 0.3844], ["C", 0.8333, 0.5, 0.3844], ["C", 0.0, 0.8333, 0.3844], ["C", 0.0, 0.3333, 0.3844], ["H", 0.1667, 0.6667, 0.3598], ["H", 0.3333, 0.0, 0.3598], ["H", 0.1667, 0.1667, 0.3598], ["H", 0.3333, 0.5, 0.3598], ["H", 0.5, 0.8333, 0.3598], ["H", 0.5, 0.3333, 0.3598], ["H", 0.6667, 0.6667, 0.3598], ["H", 0.8333, 0.0, 0.3598], ["H", 0.6667, 0.1667, 0.3598], ["H", 0.8333, 0.5, 0.3598], ["H", 0.0, 0.8333, 0.3598], ["H", 0.0, 0.3333, 0.3598], ["Si", 0.9967, 0.4961, 0.9985], ["Si", 0.1672, 0.834, 0.0002], ["Si", 0.9988, 0.9993, 0.0005], ["Si", 0.1654, 0.3329, 0.9996], ["Si", 0.3377, 0.6709, 0.9994], ["Si", 0.332, 0.1684, 0.9996], ["Si", 0.4993, 0.5012, 0.9986], ["Si", 0.6691, 0.8357, 0.0015], ["Si", 0.4992, 0.0018, 0.0004], ["Si", 0.6666, 0.3345, 0.0007], ["Si", 0.8365, 0.6647, 0.9986], ["Si", 0.8308, 0.1643, 0.0009], ["C", 0.1661, 0.6654, 0.0127], ["C", 0.3322, 0.0015, 0.0143], ["C", 0.1665, 0.1679, 0.0141], ["C", 0.3329, 0.5011, 0.0133], ["C", 0.5006, 0.8361, 0.0149], ["C", 0.4987, 0.3347, 0.0138], ["C", 0.668, 0.6651, 0.0134], ["C", 0.8348, 0.001, 0.0153], ["C", 0.6653, 0.1667, 0.0147], ["C", 0.834, 0.4989, 0.0144], ["C", 0.0004, 0.8327, 0.0142], ["C", 0.0, 0.3331, 0.0141], ["Si", 0.1662, 0.666, 0.0573], ["Si", 0.3329, 0.0004, 0.0579], ["Si", 0.1667, 0.167, 0.0578], ["Si", 0.3332, 0.5002, 0.0574], ["Si", 0.4999, 0.834, 0.0581], ["Si", 0.4995, 0.3338, 0.0576], ["Si", 0.6669, 0.6656, 0.0574], ["Si", 0.8338, 0.0002, 0.0583], ["Si", 0.6662, 0.1663, 0.058], ["Si", 0.8336, 0.4998, 0.0577], ["Si", 0.9998, 0.8329, 0.0577], ["Si", 0.0002, 0.3335, 0.0577], ["C", 0.1667, 0.5, 0.0723], ["C", 0.3333, 0.8333, 0.0723], ["C", 0.1667, 1.0, 0.0723], ["C", 0.3333, 0.3333, 0.0723], ["C", 0.5, 0.6667, 0.0723], ["C", 0.5, 0.1667, 0.0723], ["C", 0.6667, 0.5, 0.0723], ["C", 0.8333, 0.8333, 0.0723], ["C", 0.6667, 1.0, 0.0723], ["C", 0.8333, 0.3333, 0.0723], ["C", 0.0, 0.6667, 0.0723], ["C", 0.0, 0.1667, 0.0723], ["Si", 0.1667, 0.5, 0.1159], ["Si", 0.3333, 0.8333, 0.1159], ["Si", 0.1667, 1.0, 0.1159], ["Si", 0.3333, 0.3333, 0.1159], ["Si", 0.5, 0.6667, 0.1159], ["Si", 0.5, 0.1667, 0.1159], ["Si", 0.6667, 0.5, 0.1159], ["Si", 0.8333, 0.8333, 0.1159], ["Si", 0.6667, 1.0, 0.1159], ["Si", 0.8333, 0.3333, 0.1159], ["Si", 0.0, 0.6667, 0.1159], ["Si", 0.0, 0.1667, 0.1159], ["C", 0.1667, 0.6667, 0.1304], ["C", 0.3333, 0.0, 0.1304], ["C", 0.1667, 0.1667, 0.1304], ["C", 0.3333, 0.5, 0.1304], ["C", 0.5, 0.8333, 0.1304], ["C", 0.5, 0.3333, 0.1304], ["C", 0.6667, 0.6667, 0.1304], ["C", 0.8333, 0.0, 0.1304], ["C", 0.6667, 0.1667, 0.1304], ["C", 0.8333, 0.5, 0.1304], ["C", 0.0, 0.8333, 0.1304], ["C", 0.0, 0.3333, 0.1304], ["Si", 0.1667, 0.6667, 0.1739], ["Si", 0.3333, 0.0, 0.1739], ["Si", 0.1667, 0.1667, 0.1739], ["Si", 0.3333, 0.5, 0.1739], ["Si", 0.5, 0.8333, 0.1739], ["Si", 0.5, 0.3333, 0.1739], ["Si", 0.6667, 0.6667, 0.1739], ["Si", 0.8333, 0.0, 0.1739], ["Si", 0.6667, 0.1667, 0.1739], ["Si", 0.8333, 0.5, 0.1739], ["Si", 0.0, 0.8333, 0.1739], ["Si", 0.0, 0.3333, 0.1739], ["C", 1.0, 0.5, 0.1882], ["C", 0.1667, 0.8333, 0.1882], ["C", 0.0, 0.0, 0.1882], ["C", 0.1667, 0.3333, 0.1882], ["C", 0.3333, 0.6667, 0.1882], ["C", 0.3333, 0.1667, 0.1882], ["C", 0.5, 0.5, 0.1882], ["C", 0.6667, 0.8333, 0.1882], ["C", 0.5, 1.0, 0.1882], ["C", 0.6667, 0.3333, 0.1882], ["C", 0.8333, 0.6667, 0.1882], ["C", 0.8333, 0.1667, 0.1882], ["Si", 1.0, 0.5, 0.2318], ["Si", 0.1667, 0.8333, 0.2318], ["Si", 0.0, 0.0, 0.2318], ["Si", 0.1667, 0.3333, 0.2318], ["Si", 0.3333, 0.6667, 0.2318], ["Si", 0.3333, 0.1667, 0.2318], ["Si", 0.5, 0.5, 0.2318], ["Si", 0.6667, 0.8333, 0.2318], ["Si", 0.5, 1.0, 0.2318], ["Si", 0.6667, 0.3333, 0.2318], ["Si", 0.8333, 0.6667, 0.2318], ["Si", 0.8333, 0.1667, 0.2318], ["C", 0.1667, 0.6667, 0.2463], ["C", 0.3333, 0.0, 0.2463], ["C", 0.1667, 0.1667, 0.2463], ["C", 0.3333, 0.5, 0.2463], ["C", 0.5, 0.8333, 0.2463], ["C", 0.5, 0.3333, 0.2463], ["C", 0.6667, 0.6667, 0.2463], ["C", 0.8333, 0.0, 0.2463], ["C", 0.6667, 0.1667, 0.2463], ["C", 0.8333, 0.5, 0.2463], ["C", 0.0, 0.8333, 0.2463], ["C", 0.0, 0.3333, 0.2463], ["H", 0.1667, 0.6667, 0.2709], ["H", 0.3333, 0.0, 0.2709], ["H", 0.1667, 0.1667, 0.2709], ["H", 0.3333, 0.5, 0.2709], ["H", 0.5, 0.8333, 0.2709], ["H", 0.5, 0.3333, 0.2709], ["H", 0.6667, 0.6667, 0.2709], ["H", 0.8333, 0.0, 0.2709], ["H", 0.6667, 0.1667, 0.2709], ["H", 0.8333, 0.5, 0.2709], ["H", 0.0, 0.8333, 0.2709], ["H", 0.0, 0.3333, 0.2709], ["O", 0.8555, 0.6567, 0.9616], ["O", 0.4854, 0.5021, 0.9602], ["O", 0.5535, 0.763, 0.7571], ["Ga", 0.0757, 0.0372, 0.7559], ["Hf", 0.436, 0.203, 0.7603], ["Hf", 0.1821, 0.5508, 0.7], ["O", 0.0275, 0.1223, 0.7891], ["O", 0.8895, 0.5565, 0.7743], ["Ga", 0.6981, 0.0382, 0.8895], ["Ga", 0.0438, 0.8876, 0.8226], ["Hf", 0.896, 0.8275, 0.7002], ["O", 0.4763, 0.8252, 0.82], ["O", 0.3574, 0.6918, 0.9615], ["O", 0.9986, 0.8054, 0.9058], ["O", 0.3335, 0.5195, 0.8043], ["O", 0.756, 0.1447, 0.7924], ["O", 0.7522, 0.8939, 0.7981], ["O", 0.3503, 0.68, 0.6694], ["O", 0.6506, 0.5786, 0.785], ["Hf", 0.3482, 0.9017, 0.8144], ["Hf", 0.3289, 0.3615, 0.9257], ["O", 0.2591, 0.2393, 0.8509], ["O", 0.8364, 0.6564, 0.6664], ["Ga", 0.6534, 0.2172, 0.8174], ["Ga", 0.7455, 0.5616, 0.8191], ["Ga", 0.8398, 0.4993, 0.6871], ["O", 0.8093, 0.1598, 0.6686], ["O", 0.6704, 0.8387, 0.965], ["O", 0.9758, 0.9818, 0.8492], ["O", 0.8304, 0.1668, 0.9637], ["O", 0.1523, 0.3602, 0.9017], ["O", 0.7718, 0.5057, 0.8972], ["Hf", 0.199, 0.2971, 0.8099], ["Hf", 0.9762, 0.2963, 0.9344], ["Hf", 0.5188, 0.1874, 0.9347], ["O", 0.179, 0.3573, 0.6719], ["O", 0.8151, 0.1804, 0.7351], ["O", 0.6883, 0.6794, 0.7188], ["Hf", 0.2968, 0.9583, 0.6979], ["Ga", 0.0657, 0.1763, 0.8771], ["O", 0.4849, 0.0079, 0.9621], ["O", 0.0068, 0.9979, 0.9631], ["O", 0.6565, 0.1834, 0.9042], ["O", 0.1642, 0.8354, 0.6654], ["O", 0.5075, 0.3861, 0.7307], ["Hf", 0.5332, 0.727, 0.7076], ["O", 0.7296, 0.3975, 0.8369], ["O", 0.9477, 0.4167, 0.8997], ["O", 0.1799, 0.6064, 0.8484], ["Hf", 0.7087, 0.5277, 0.7455], ["O", 0.6452, 0.3055, 0.7774], ["O", 0.6095, 0.9426, 0.7163], ["O", 0.108, 0.904, 0.7231], ["O", 0.3415, 0.5247, 0.7181], ["O", 0.2482, 0.7593, 0.7186], ["O", 0.3297, 0.0002, 0.9104], ["Hf", 0.8767, 0.3548, 0.7632], ["O", 0.33, 0.2374, 0.7927], ["O", 0.987, 0.4799, 0.9601], ["O", 0.7262, 0.7443, 0.9092], ["O", 0.3314, 0.1719, 0.9608], ["Hf", 0.0809, 0.72, 0.7514], ["O", 0.8956, 0.1251, 0.9038], ["O", 0.6383, 0.6434, 0.8405], ["Hf", 0.1223, 0.9658, 0.9328], ["O", 0.6721, 0.8147, 0.67], ["O", 0.0499, 0.5053, 0.7357], ["O", 0.6845, 0.3332, 0.6675], ["Hf", 0.9351, 0.6052, 0.9246], ["Hf", 0.5597, 0.7062, 0.9313], ["O", 0.2119, 0.9357, 0.844], ["O", 0.7612, 0.3772, 0.7219], ["O", 0.1983, 0.7213, 0.7894], ["O", 0.9088, 0.7098, 0.8372], ["Hf", 0.732, 0.9784, 0.7563], ["O", 0.5283, 0.8693, 0.9101], ["O", 0.1668, 0.6672, 0.9116], ["O", 0.891, 0.9552, 0.736], ["O", 0.0438, 0.3891, 0.7912], ["O", 0.0694, 0.8848, 0.7807], ["O", 0.0325, 0.2537, 0.8424], ["O", 0.7249, 0.924, 0.8607], ["Hf", 0.8488, 0.074, 0.8263], ["O", 0.4077, 0.5457, 0.9059], ["O", 0.4883, 0.485, 0.6694], ["O", 0.1607, 0.3298, 0.9606], ["O", 0.7528, 0.1767, 0.8521], ["Ga", 0.1788, 0.5592, 0.8087], ["O", 0.9886, 0.9771, 0.6682], ["Hf", 0.8002, 0.7826, 0.8681], ["Hf", 0.6693, 0.1546, 0.7001], ["Ga", 0.1466, 0.5216, 0.8844], ["O", 0.4037, 0.0143, 0.7776], ["O", 0.4722, 0.1141, 0.7203], ["Hf", 0.3415, 0.8292, 0.9309], ["O", 0.1783, 0.8406, 0.9614], ["O", 0.1743, 0.1333, 0.9047], ["O", 0.6576, 0.3299, 0.9632], ["O", 0.0062, 0.5082, 0.669], ["O", 0.4784, 0.1124, 0.8386], ["O", 0.4874, 0.0105, 0.6684], ["O", 0.3238, 0.1637, 0.6708], ["Ga", 0.7714, 0.3501, 0.8767], ["Hf", 0.5488, 0.6992, 0.8024], ["O", 0.9068, 0.6514, 0.7198], ["Hf", 0.3394, 0.1262, 0.8682], ["Hf", 0.3424, 0.3383, 0.7001], ["O", 0.4537, 0.2874, 0.9038], ["O", 0.2383, 0.1806, 0.7342]]}, "definitions": "The barrier for holes is the channel's valence edge less the insulator's, and that for electrons is the insulator's conduction edge less the channel's. By our own rule, the glass's valence edge passes over one filled level for every 20 anions, which in oxides usually puts it 0.2 to 0.7 eV under the highest, and with nitrogen can put it further. Its conduction edge passes over up to as many empty levels that are spread over fewer than ten atoms.", "run_times": ["r²SCAN and HSE06 on the channel's crystal (8 atoms): 8 s on 16 vCPUs (Intel Xeon).", "melt, quench and vibrations of the glass with PET-MAD, 6 runs (114 atoms): 1,248 to 3,515 s each on 4 vCPUs (AMD EPYC, Intel Xeon).", "r²SCAN relaxation of the glass in the DFT code, 6 runs (114 atoms): 141 to 385 s each on 16 vCPUs (AMD EPYC).", "levels of the glass in the DFT code, once with HSE06 and twice with dielectric-dependent PBE0, 6 runs (114 atoms): 635 to 1,113 s each on 16 vCPUs (AMD EPYC, Intel Xeon).", "melt and quench of the insulator on the channel with PET-MAD, 10 runs (277 atoms): 1,128 to 1,745 s each on 16 vCPUs (AMD EPYC).", "r²SCAN relaxation of the stack in the DFT code, 10 runs (373 atoms): 254 to 435 s each on 16 vCPUs (Intel Xeon)."]}